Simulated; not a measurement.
{"formula": "Sr2IrInC", "space_group": "P4/mmm", "property": "optical response and colour of a metal", "method": {"name": "r²SCAN", "program": "dft", "known_error": "In our tests on 21 metals, its reflectance near 633 nm missed the measured one by 4 percentage points in the median, but by 19 to 28 in copper, TiN and AuAl₂, and in an earlier test by 38 in VN."}, "notes": ["The spectrum is that of independent particles, without local fields or spin–orbit coupling. The free electrons' damping isn't calculated, but taken as 0.1 eV. The transitions between bands are smeared by 0.1 eV, and their lifetimes, which would smooth peaks and dips, are left out.", "A reflectance is a flat surface's at normal incidence, and the colour is that of its mirror reflection in daylight. They and ε are means over polarisations. The film is free-standing and has that mean ε, and the sunlight is AM1.5G. The sphere is far smaller than the wavelength, and a value for a range is a mean over photon energy. The dip is the lowest clear local minimum from 390 to 750 nm, and its place is only rough.", "The lowest plasmon is taken as the first energy at which ε₁ rises through zero with an ε₂ under 2, or under 5 if that zero is sharp. The strongest peak of energy loss can lie far higher. Over 8 eV ε₁ often grazes zero, so the plasmon can be many eV wide, and another zero could have counted. Its energy hasn't been tested against measurement."], "values": {"unscreened_plasma_energy_of_free_electrons_eV": 4.5, "least_unscreened_plasma_energy_over_polarisations_eV": 4.24, "polarisation_of_plasmon_and_onset": "along c", "lowest_plasmon_eV": 13.2, "interband_onset_eV": null, "reflectance_percent": {"450 nm": 44, "550 nm": 60, "633 nm": 62, "650 nm": 62}, "permittivity_at_633_nm": {"ε1": -9.1, "ε2": 13}, "dip_in_reflectance": {"wavelength_nm": 410, "reflectance_percent": 37}, "interband_ε2": {"0.5 eV": 22, "0.75 eV": 23, "1 eV": 24, "1.25 eV": 26, "1.5 eV": 23, "2 eV": 12, "3 eV": 5.3, "5 eV": 3.9}, "plasmonic_quality_−ε1/ε2_at_633_nm": 0.72, "colour_CIELAB": {"L*": 81, "a*": -2, "b*": 15, "C*": 15}, "sunlight_absorbed_by_an_opaque_piece_percent": 40, "daylight_through_a_10_nm_film_percent": 41, "width_of_hyperbolic_range_eV": 0.0, "absorption_of_a_small_sphere_in_water_um2_per_um3": {"400 to 700 nm": 31, "700 to 1350 nm": 6.5}, "mean_interband_ε2_from_800_to_2500_nm": 23}, "structure": {"cell": {"a": 5.554, "c": 3.879}, "sites": [["Sr", "2e", 0, 0.5, 0.5], ["Ir", "1a", 0, 0, 0], ["In", "1c", 0.5, 0.5, 0], ["C", "1b", 0, 0, 0.5]], "relaxed_in": "r²SCAN", "starting_structure": "a calculated one from the Alexandria database"}, "ground_state": {"method": "r²SCAN", "program": "dft", "energy_above_hull_meV_per_atom": 92, "magnetic_order": "none"}, "notes_on_the_results": {"notes": ["The free electrons' plasma energy is 4.50 eV (4.2 across c and 5.0 along c). The plasmon is given for light polarised along c, where the crystal conducts best. That polarisation's ε₁ first rises through zero at 4.85 eV, but with an ε₂ of 3.0 that is too damped to count as a plasmon. With such a loss a zero counts only if its width is under a fifth of its energy, and this one's width is 4.13 eV. The lowest zero that is sharp, or has little loss, is the plasmon at 13.20 eV.", "For light polarised along c, the ε₂ of the transitions between bands is already over 1 at 0.3 eV, the lowest energy that is looked at, so no onset is given. A clear window, in which it stays under 1 just above the plasmon, is looked for only where the plasmon lies under 5 eV.", "At 633 nm, by axis, ε is −5.6 + 9.6i across c and −16 + 19i along c. Depending on the polarisation, it reflects 57% across c and 72% along c, a contrast of 15 points.", "The absorption of a small sphere of it in water has no strong, clear peak between 0.5 and 5 eV, but rises to 68 μm² per μm³ by 5 eV. The sphere's plasmon needs ε₁ near −3.5 and a small ε₂.", "From 2.78 eV to 4.84 eV, ε₁ is negative for one polarisation and positive for another, and that is the widest of several such stretches. But to count as hyperbolic it has to be larger in size than ε₂ in both, and no such range is 0.05 eV wide. Within that stretch it comes nearest at 3.00 eV, where ε is 1.2 + 5.2i across c and −4.8 + 5.7i along c."]}, "run_times": {"this_property": ["r²SCAN single point with independent-particle optics (5 atoms, 504 k-points, 252-point k-mesh for the optics, 78 bands, k·p interpolation between the k-points): 50 s on 4 vCPUs (AMD EPYC)."]}}